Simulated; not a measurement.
{"formula": "AgInSn2", "space_group": "R3m", "property": "electric field gradients and quadrupole couplings", "method": {"name": "r²SCAN", "program": "dft", "known_error": "In our tests on 74 crystals, 83 quadrupole couplings of various elements lay typically 10% from the measured ones, and within 25% four times in five, though small ones can be far off."}, "notes": ["The gradients are for atoms at rest. Vzz is the tensor's principal value of largest size. A coupling is the size of eQVzz/h, for the isotope's tabulated quadrupole moment Q (Stone, IAEA, INDC(NDS)-0833, 2021). A site's number counts its element's sites in the structure's order.", "Spin–orbit coupling is left out, which can move the gradients at and beside In and Sn. In our tests it moved some heavy elements' by next to nothing, and Bi's in Bi₂Se₃ by over half.", "The remaining notes are on the crystal's structure and ground state.", "r²SCAN puts grey tin, the reference for Sn, about 0.1 eV per atom too far below white tin, the metal (against the real difference in Mehl et al., arXiv:2010.07168). So a metal's formation energy can be about 0.1 eV too high for each Sn atom, as our fit to measured intermetallics also finds, with a wide scatter. That changes its energy above the hull only where elemental Sn is a competing phase."], "caution": "Some of these results are doubtful; see the notes after them.", "structure": {"cell": {"a": 4.514, "c": 17.756}, "sites": [["Ag", "3a", 0, 0, 0], ["In", "3a", 0, 0, 0.167], ["Sn", "3a", 0, 0, 0.4044], ["Sn", "3a", 0, 0, 0.5915]], "relaxed_in": "r²SCAN", "starting_structure": "a calculated one from the Alexandria database"}, "values": {"sites": {"Ag": {"Vzz_1e21_V_per_m2": 2.08, "asymmetry": 0.0}, "In": {"Vzz_1e21_V_per_m2": 0.35, "asymmetry": 0.0, "Vzz_axis": "along c (towards a neighbouring Ag)", "isotope": "115In", "quadrupole_coupling_size_MHz": 6.61, "highest_NQR_line_MHz": 1.1}, "Sn1": {"Vzz_1e21_V_per_m2": 7.9, "asymmetry": 0.0}, "Sn2": {"Vzz_1e21_V_per_m2": 7.44, "asymmetry": 0.0}}}, "ground_state": {"method": "r²SCAN", "program": "dft", "energy_above_hull_meV_per_atom": 149, "magnetic_order": "none"}, "notes_on_the_results": {"notes": ["At In, a coarser mesh of k-points changes the gradient by 21%.", "By Löwdin's projections, In's p orbital along the axis of Vzz holds 0.66 electrons, and the two across it 0.60 each on average. These counts move charge from anions to cations, so they compare only between sites with like neighbours, and to about 0.03 electron. In our tests an imbalance of under 0.2 electron followed the gradient poorly.", "At Ag, Sn1 and Sn2, a coarser mesh of k-points may change the gradient by up to a quarter, or by 0.04 × 10²¹ V/m² where it is small."]}, "run_times": {"this_property": ["r²SCAN single point with electric field gradients, 2 runs (4 atoms): 10 s (5,324 k-points) and 40 s (10,976 k-points) on 16 vCPUs.", "r²SCAN single point (4 atoms, 2,646 k-points): 69 s on 4 vCPUs (Intel Xeon).", "Together these used 18 vCPU-minutes."]}}